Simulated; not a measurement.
{"formula": "RbSc(SeO4)2", "space_group": "P-3", "property": "relaxed structure and formation energy", "method": {"name": "r²SCAN", "program": "dft", "known_error": "On oxides and halides in our tests, it missed measured formation enthalpies by 0.07 eV per atom and volumes by 1% on average. Its competing phases and elements may have used any of our builds. Put on one zero, their energies agreed within 0.13 meV per atom in nine of ten, but about one magnetic run in fifty ended in another state."}, "notes": ["A learned potential took the relaxation's first steps, and DFT finished it. No distortion of lower symmetry was looked for, except any that an order of spins or orbitals brings, so the crystal may be unstable against one.", "The hull is built from a list of measured and predicted phases of these elements, in the same method. Most of those were relaxed by a learned potential and then loosely by DFT, which in a few left the potential's cell as it was.", "In our tests the cohesive energies of 22 transition metals missed by 0.4 eV per atom on average, and a compound carries its elements' errors in proportion.", "A label such as O1 counts that element's sites, in the structure's order.", "The formation energy is relative to bcc Rb, hcp Sc (ferromagnetic in r²SCAN, unlike the real metal; the moments lower that metal by about 40 meV per Sc atom), trigonal Se and O₂ molecules.", "Our list of phases has no other structure of this formula, so none was compared.", "The gap in r²SCAN is typically 20 to 30% too narrow, by our tests."], "values": {"formation_energy_eV_per_atom": -1.653, "energy_above_hull_meV_per_atom": 0, "cohesive_energy_eV_per_atom": 4.37, "band_gap_eV": 4.85, "gap_is_direct": false, "least_direct_gap_eV": 4.93, "density_g_per_cm3": 3.49, "volume_Å3_per_atom": 16.49, "magnetic_order": "none", "dimensions_of_bonding": 3, "is_polar": false, "nearest_neighbours_Å": {"Se–O": 1.61, "Sc–O": 2.09, "Rb–O": 3.1}, "neighbours": {"Rb": "12 O (6 at 3.10 and 6 at 3.40 Å)", "Sc": "6 O at 2.09 Å [ScO₆ octahedron]", "Se": "4 O (1 at 1.61 and 3 at 1.65 Å) [SeO₄ tetrahedron]", "O1": "1 Se at 1.61 Å and 3 Rb at 3.10 Å", "O2": "1 Se at 1.65 Å, 1 Sc at 2.09 Å (Se–O–Sc 139°) and 1 Rb at 3.40 Å"}, "lowest_mixture_of_other_formulas": [{"formula": "Sc2(SeO4)3", "space_group": "P2_1/c", "share_of_atoms": 0.708, "formation_energy_eV_per_atom": -1.654, "structure_is_from": "the Materials Project"}, {"formula": "Rb2SeO4", "space_group": "Pnma", "share_of_atoms": 0.292, "formation_energy_eV_per_atom": -1.547, "structure_is_from": "the Materials Project"}], "energy_above_that_mixture_meV_per_atom": -30}, "structure": {"cell": {"a": 5.2, "c": 8.451}, "sites": [["Rb", "1a", 0, 0, 0], ["Sc", "1b", 0, 0, 0.5], ["Se", "2d", "1/3", "2/3", 0.2847], ["O", "2d", "1/3", "2/3", 0.0936], ["O", "6g", 0.0615, 0.3469, 0.351]], "relaxed_in": "r²SCAN", "before_relaxation": {"source": "a calculated one from the Alexandria database", "space_group": "P-3", "cell": {"a": 5.304, "c": 8.693}, "sites": [["Rb", "1a", 0, 0, 0], ["Sc", "1b", 0, 0, 0.5], ["Se", "2d", "1/3", "2/3", 0.2887], ["O", "2d", "1/3", "2/3", 0.0996], ["O", "6g", 0.0668, 0.3445, 0.3535]]}}, "notes_on_the_results": {"notes": ["Through its 6 O, Sc shares corners with 6 Se. Through its 4 O, Se shares corners with 3 Sc. That count leaves out Rb.", "The relaxed crystal is itself among the listed phases, one from Alexandria.", "No moments survive from a start with parallel spins.", "The band gap is indirect, from A to L. The least direct gap lies at L."]}, "run_times": {"relaxation_and_ground_state": ["The learned potential PET-MAD, first guess at the structure, which DFT may not use (12 atoms): 12 s on 4 vCPUs (AMD EPYC).", "r²SCAN single point, 2 runs (12 atoms): 7 s (48 k-points, spin-polarised) and 9 s (192 k-points) on 4 vCPUs (AMD EPYC).", "r²SCAN relaxation (12 atoms, 48 k-points, 6 steps): 11 s on 4 vCPUs (Intel Xeon).", "r²SCAN single point with band energies, 3 runs (12 atoms, 48 k-points): from 8 s (bands at 38 k-points) to 18 s (bands at 80 k-points) on 4 vCPUs, summing to 39 s.", "Together these used 5.2 vCPU-minutes."]}}